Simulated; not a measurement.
{"step": "AlH(CH3)2* → AlH(CH3)* + CH3*", "face": "θ-CuAl₂(101)", "about": "Part of a network of reactions for the thermal atomic layer deposition of CuAl2 on itself. The slab was cut from the crystal at rev-vdW-DF2's lattice (a = 6.044, c = 4.870 Å), and is 6.3 Å thick, with its lowest 42% of atoms held and Al and Cu outermost. In rev-vdW-DF2 its surface energy is 20% above that of the lowest face that was tried, (001), at chemical potentials midway between those of the film's equilibria with its two neighbouring solids. In rev-vdW-DF2's tests of this slab with Cl, CO and an adatom, a finer k-mesh than the energies' moved an energy of adsorption by up to 0.03 eV (2.5%), a wider cell (where the site was the same) by 0.01 eV (1.1%), and more held layers by 0.11 eV (10.4%), where the percentages are of those energies' mean size. By rev-vdW-DF2's static energies this ending would take up more Al even at the film's Al-poor limit, so a lone fragment here binds to a face that would probably be partly covered. The film is taken to be this form of the crystal, though it may grow in another, or be amorphous.", "method": "Plane-wave PAW DFT in our DFT code. rev-vdW-DF2 made the structures and vibrations, from starts that learned potentials proposed, and r²SCAN+rVV10, optB88-vdW and RPBE are single points on those structures. optB88-vdW is close kin to rev-vdW-DF2, so their agreement shows little, and RPBE has no dispersion, so it binds large fragments too weakly. A star marks what is adsorbed. Each fragment is alone in its cell on a clean face, where a film that grows is crowded and rough. Energies are electronic, with no zero-point energy unless they say so. The slab is Al48Cu24, with its lowest 30 atoms held, in a cell of 1.41 nm² by 25 Å, with a dipole correction. Its k-mesh is 2×2 shifted for structures and 3×3 shifted for energies, which are extrapolated from a Gaussian smearing of 0.2 eV. Each energy had a search for lower electronic states. rev-vdW-DF2's also tested for a magnet, and the other methods have spin only where it found one. Wavenumbers are with the slab held still, so by the reduced mass the stretch of a bond to one of its atoms is too low, by up to about half where that atom is much the lighter. Reactants and products are each at their lowest found, and apart, from runs that aren't among those timed here. For a metal complex that any cycle doses, a whole silane, H2, O2, O3 and N2O, that is only among the forms in which it lands from the gas. Free molecules and solids were relaxed in rev-vdW-DF2 too, in cells and meshes of their own, and each method has one cutoff for them and the slab. Atoms count as bonded within 1.22 times the sum of their covalent radii plus 0.1 Å, and hollows of different stacking aren't told apart.", "search": "The learned potential PET-MAD began 18 scans and 40 guesses with the bonds half made, and refined the lowest, which it also tried at 24 other places. Another learned potential climbed from 32 copies of the lowest tops. DFT tried 4 of the lowest paths, and a lower one may exist. Moves between sites and conformers are taken to be faster than the step. One calculator jumped between all these structures, which is the likely cause of any warning on its trajectory's energy.", "known_errors": ["Against 15 barriers of small molecules on Ru, Rh, Ir and NiAl, derived from measurements (three are those of functionals that match molecular beams, one of them RPBE), the mean absolute error was 0.41 eV (46% of the mean size) in rev-vdW-DF2, 0.50 (55%) in r²SCAN+rVV10, 0.35 (39%) in optB88-vdW and 0.16 (18%) in RPBE. On average rev-vdW-DF2 put the 7 from the gas 0.56 eV (77%) too low, the 5 splittings on the surface 0.29 eV (31%) too low and the 3 recombinations 0.28 eV (22%) too high. In rev-vdW-DF2, 29 differences between them of over 0.2 eV (0.87 on average) were 58% off, and 86% had the right sign. So rev-vdW-DF2 missed our pass mark (0.2 eV and 25%, with differences under 50% off and 85% right in sign). RPBE met it. Trends between faces are barely tested. No measured case had a halogen, a precursor or a large ligand, or was on Mo or a silicide.", "In all 26 whole reactions that were checked against tabulated enthalpies (of metal halides, carbonyls and RuO₄), all four methods put the way from the gaseous precursor to the film too far uphill, by a mean 1.6 to 1.9 eV a molecule (47% to 57% of the mean size). Their spread doesn't show this error, and how it's shared among the steps is unknown.", "A random 162 steps were searched again on PET-MAD alone, about three times as hard and from another seed. In rev-vdW-DF2 its top was over 0.1 eV lower (about 14% of a typical barrier) in 24, and that much higher in 11. Only 10 of the lower ones were converged saddles that lead to the products, and those were at most 0.5 eV lower.", "As a test of the program alone, VASP made r²SCAN+rVV10 single points on the same structures for 1099 steps of smaller fragments without spin. Its barriers differed from our DFT code's by a mean 0.004 eV (0.6% of their mean size), and by at most 0.03."], "outcome": "The top is a saddle that was converged on DFT's forces, with a negative curvature along its mode. DFT relaxations from its two sides gave the structures before and after it. Those could stop at 0.05 eV/Å, so either may be a shelf and no true minimum.", "top_above_the_reactants_eV": {"rev-vdW-DF2": 0.25, "r²SCAN+rVV10": 0.17, "optB88-vdW": 0.3, "RPBE": 0.36, "range": "0.19 eV, 70% of their mean size (0.13 eV without RPBE)"}, "top_above_the_free_molecule_eV": {"rev-vdW-DF2": -1.11, "r²SCAN+rVV10": -1.49, "optB88-vdW": -1.09, "RPBE": -0.4, "range": "1.09 eV, 107% of their mean size (0.40 eV without RPBE)", "signs": "agree"}, "reaction_energy_eV": {"rev-vdW-DF2": -0.05, "r²SCAN+rVV10": -0.07, "optB88-vdW": 0.0, "RPBE": -0.04, "range": "0.07 eV, of values near zero (0.07 eV without RPBE)", "signs": "too near zero to tell"}, "rates": {"about": "By transition-state theory, at kT/h over the highest in free energy of the top and the two sides, with no tunnelling, diffusion or count of equivalent paths. Where two fragments meet, a constant is per site, and is to be multiplied by both coverages. The adsorbate's atoms vibrate harmonically on a rigid slab, with imaginary modes and those under 50 cm⁻¹ raised to that, which understates the entropy of what is loosely bound.", "°C": [200, 300, 400], "forward": {"rev-vdW-DF2_zero_point_change_to_the_top_eV": -0.01, "rev-vdW-DF2_prefactor_over_the_top_at_300_°C_per_s": "8.9e+11", "log10_rate_constant_per_s": {"rev-vdW-DF2": [9.3, 9.8, 10.1], "r²SCAN+rVV10": [10.3, 10.6, 10.8], "optB88-vdW": [8.8, 9.4, 9.8], "RPBE": [8.3, 8.9, 9.4], "range": [2.0, 1.7, 1.4], "range_without_RPBE": [1.5, 1.2, 1.0]}}, "backward": {"rev-vdW-DF2_zero_point_change_to_the_top_eV": 0.01, "rev-vdW-DF2_prefactor_over_the_top_at_300_°C_per_s": "8.9e+11", "log10_rate_constant_per_s": {"rev-vdW-DF2": [8.6, 9.1, 9.5], "r²SCAN+rVV10": [9.3, 9.7, 10.1], "optB88-vdW": [8.6, 9.2, 9.6], "RPBE": [7.6, 8.3, 8.8], "range": [1.7, 1.4, 1.3], "range_without_RPBE": [0.7, 0.6, 0.6]}}, "from_the_gas": {"about": "Of an ideal gas that is trapped at every collision, and then either leaves or takes this step, on 15 sites a nm².", "collisions_per_site_and_s_at_10_Pa": [11000.0, 9600.0, 8900.0], "log10_chance_per_collision": {"rev-vdW-DF2": [0.0, 0.0, 0.0], "r²SCAN+rVV10": [0.0, 0.0, 0.0], "optB88-vdW": [0.0, 0.0, 0.0], "RPBE": [-1.4, -1.9, -2.3], "range": [1.4, 1.9, 2.3], "range_without_RPBE": [0.0, 0.0, 0.0]}}}, "in_rev-vdW-DF2": {"apart": {"AlH(CH3)2*": "Al to 1 Al and 1 Cu; H to 1 Al", "AlH(CH3)*": "Al to 2 Al and 1 Cu; H to 1 Al", "CH3*": "C to 1 Al"}, "along_the_path": {"before": {"eV_against_the_top_on_the_structures_mesh": 0.0, "parting_Al1–C6_Å": 2.32, "bonded": "Al to 2 Al and 1 Cu; C to 1 Al; H to 1 Al"}, "top": {"eV_against_the_top_on_the_structures_mesh": 0.0, "parting_Al1–C6_Å": 2.48, "bonded": "Al to 2 Al and 1 Cu; C to 1 Al; H to 1 Al"}, "after": {"eV_against_the_top_on_the_structures_mesh": -0.14, "parting_Al1–C6_Å": 3.77, "bonded": "Al to 2 Al and 1 Cu; C to 1 Al; H to 1 Al"}}, "at_the_top": {"bonds_to_the_slab_Å": {"Al1–Cu(s)": [2.34], "Al1–Al(s)": [2.76, 2.79], "C6–Al(s)": [2.06], "H10–Al(s)": [1.85]}, "own_bonds_Å": {"Al1–C2": 1.96, "Al1–C6": 2.48, "Al1–H10": 1.72}, "bader_charge_e": -0.26, "bader_charges_e": {"Al1": 2.04, "C2": -0.72, "C6": -0.81}, "work_function_eV": {"clean": 4.6, "with_it": 4.23}, "d_band_centre_of_the_bonded_atoms_when_clean_eV": -3.3, "largest_move_of_a_slab_atom_Å": 0.25, "wavenumbers_cm-1": "50i 44 72 89 122 131 174 189 244 407 518 576 602 633 639 662 1047 1175 1216 1352 1361 1393 1398 1404 2877 2930 2933 2982 3009 3015", "structure_Å": "Al1 0.00 0.00 1.73; C2 -0.30 0.66 3.55; H3 0.50 1.34 3.85; H4 -0.36 -0.16 4.29; H5 -1.25 1.22 3.58; C6 2.14 -1.25 1.92; H7 3.09 -0.73 2.11; H8 1.53 -1.03 2.83; H9 2.32 -2.33 1.98; H10 -0.89 -1.43 1.38; Al(s) -0.86 -1.49 -0.47; Cu(s) 0.24 0.93 -0.40; Al(s) 1.89 -0.85 -0.09"}}, "doubts": ["Some of these results are doubtful; see the notes after them."], "notes_on_the_results": {"doubts": ["On PET-MAD the molecule broke as it landed in 21 of 112 tries, so it probably also has a faster way to split than this one."]}, "run_times": ["a search for a fragment's poses with the learned potential PET-MAD (82 atoms): 852 s on 16 vCPUs (Intel Xeon).", "a search for a step's saddles with the learned potential PET-MAD (82 atoms): 1,038 s on 16 vCPUs (AMD EPYC).", "rev-vdW-DF2 search for a saddle and its ends in our DFT code, with the learned potential PET-MAD choosing the steps, 2 runs (82 atoms): 523 to 588 s each on 16 vCPUs (AMD EPYC, Intel Xeon).", "rev-vdW-DF2 relaxation of a slab in our DFT code (72 atoms): 53 s on 16 vCPUs (Intel Xeon).", "rev-vdW-DF2 single point on a slab in our DFT code, with a search for lower electronic states, 3 runs (72 to 82 atoms): 18 to 295 s each on 16 vCPUs (AMD EPYC, Intel Xeon).", "r²SCAN+rVV10 single point on a slab in our DFT code, with a search for lower electronic states, 2 runs (72 to 82 atoms): 322 to 448 s each on 16 vCPUs (Intel Xeon).", "optB88-vdW single point on a slab in our DFT code, with a search for lower electronic states, 2 runs (72 to 82 atoms): 32 to 56 s each on 16 vCPUs (AMD EPYC, Intel Xeon).", "RPBE single point on a slab in our DFT code, with a search for lower electronic states, 2 runs (72 to 82 atoms): 27 s each on 16 vCPUs (AMD EPYC).", "searches for saddles and their ends with a learned potential, and not DFT (82 atoms): 24 s on one shared H100.", "rev-vdW-DF2 force constants of an adsorbate by finite differences in our DFT code, 2 runs (82 atoms): 593 to 1,158 s each on 16 vCPUs (AMD EPYC, Intel Xeon)."]}